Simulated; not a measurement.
{"material": "amorphous Ga₅₀Sn₂₃Zn₁₈Zr₉ oxide", "nominal_atomic_percent": {"Ga": 19.46, "O": 61.09, "Sn": 8.95, "Zn": 7.0, "Zr": 3.5}, "how_its_cells_were_made": "The learned potential PET-MAD-S 1.6 cooled 6 melts of about 101 atoms (starting temperature 3500 to 4000 K) at 77 to 89 K/ps, with its pressure corrected to DFT's, to 45% of their starting temperature, and then to 300 K in a few ps. VASP, in r²SCAN+rVV10 without spin, then relaxed each glass's atoms and volume at 0 K. Springs kept the hot anions from pairing. So fast a quench leaves more disorder than a real glass has, and the composition may really crystallise or unmix.", "cell": "Number 1 of 6. One cell's values scatter about the glass's.", "atoms_in_the_cell": {"Ga": 20, "O": 63, "Sn": 9, "Zn": 7, "Zr": 4}, "structure": {"method": "A learned potential's quench, last relaxed in r²SCAN+rVV10 by our DFT code.", "cubic_cell_side_angstrom": 10.683, "positions_angstrom": {"Ga": [[8.69, 6.53, 6.73], [10.56, 6.41, 4.04], [2.76, 4.74, 3.16], [5.87, 10.49, 2.23], [3.04, 6.59, 7.77], [10.16, 8.1, 9.21], [9.6, 7.87, 1.48], [1.26, 6.23, 0.86], [4.09, 7.42, 2.06], [4.81, 6.55, 5.18], [6.13, 9.08, 7.11], [4.23, 8.95, 9.67], [6.53, 7.82, 0.97], [4.75, 10.51, 5.07], [8.55, 3.83, 5.37], [2.01, 0.89, 9.45], [9.82, 0.29, 0.43], [8.16, 5.8, 9.78], [2.36, 8.3, 4.05], [3.47, 3.07, 5.69]], "O": [[9.07, 9.4, 9.88], [5.63, 8.49, 2.59], [9.63, 1.04, 7.23], [3.0, 5.76, 1.53], [6.3, 10.43, 4.06], [9.09, 5.18, 4.16], [6.37, 5.75, 9.4], [2.14, 3.04, 2.55], [2.48, 7.73, 6.0], [10.56, 6.33, 2.1], [8.59, 1.23, 9.94], [2.96, 8.34, 8.45], [2.11, 3.46, 6.99], [5.93, 8.8, 8.91], [9.63, 9.68, 1.78], [0.92, 4.63, 0.02], [9.85, 1.96, 1.45], [2.58, 8.45, 2.1], [0.46, 7.7, 0.02], [4.78, 3.03, 6.96], [8.19, 7.08, 0.42], [4.19, 0.68, 1.94], [8.77, 9.78, 4.58], [0.51, 2.47, 8.78], [6.49, 6.44, 4.43], [9.97, 3.54, 6.63], [4.93, 10.58, 6.87], [2.09, 0.51, 7.64], [0.51, 10.46, 5.69], [7.27, 2.74, 7.6], [5.43, 3.48, 9.71], [5.36, 8.43, 5.53], [9.08, 6.77, 8.52], [8.97, 4.17, 9.64], [1.38, 5.78, 8.0], [6.0, 6.02, 1.67], [7.84, 8.13, 6.33], [0.79, 10.67, 10.4], [3.06, 10.02, 4.52], [1.82, 2.12, 4.94], [4.59, 5.93, 6.89], [5.81, 0.9, 9.51], [9.45, 2.45, 4.22], [10.68, 8.9, 7.66], [4.69, 7.58, 0.23], [8.31, 4.22, 1.62], [3.51, 5.35, 9.31], [4.07, 4.34, 4.42], [6.7, 9.69, 0.71], [4.72, 3.52, 1.48], [3.6, 6.84, 3.82], [6.63, 1.53, 1.89], [7.59, 5.05, 6.62], [1.19, 4.99, 4.23], [2.92, 2.45, 9.9], [0.56, 8.15, 3.94], [7.52, 10.34, 7.5], [3.43, 10.5, 10.27], [4.34, 1.69, 4.52], [7.06, 3.57, 3.94], [10.29, 6.57, 5.91], [1.19, 0.24, 2.58], [8.27, 7.5, 2.91]], "Sn": [[9.06, 2.56, 8.46], [1.89, 4.06, 9.02], [2.72, 1.16, 3.32], [7.52, 5.52, 2.97], [8.24, 2.42, 2.58], [9.27, 9.88, 6.49], [7.12, 8.49, 4.28], [1.83, 9.34, 6.89], [7.34, 10.31, 9.56]], "Zn": [[10.0, 3.74, 0.59], [0.73, 5.03, 6.33], [1.89, 9.83, 1.06], [5.28, 3.02, 3.31], [5.78, 1.44, 7.6], [10.49, 9.96, 3.58], [0.48, 3.12, 3.6]], "Zr": [[4.88, 5.09, 0.15], [4.68, 1.87, 0.15], [5.95, 4.4, 7.83], [0.73, 1.8, 6.62]]}}, "density": {"method": "The volume that VASP's r²SCAN+rVV10 gave after the learned potential's quench.", "known_error": "It was 4% from the measured density (root mean square) in 45 oxide glasses and dense films.", "g_per_cm3": 5.85}, "thermal_conductivity": {"method": "Calculated by the harmonic theory of Allen and Feldman, in r²SCAN+rVV10 without spin, by our plane-wave PAW DFT code. That relaxed the cell's atoms again at its volume, to 0.003 eV/Å, and found its force constants by perturbation theory, at 500 eV and Γ. They were interpolated to 4×4×4 wavevectors, with the long-ranged forces of the Born charges. A mode's diffusivity sums its couplings to the others by the heat flux, and we gave that sum's delta function a Gaussian's standard deviation of 1.1 meV, which is four spacings of the lower half of the modes. The modes have Bose–Einstein statistics, and the structure is frozen at every temperature. Anharmonicity, the long free paths of sound waves, any electrons' heat and a film's interfaces are left out.", "known_error": "It usually reads low, and it failed its check on films. For about 55 bulk oxide glasses at room temperature, it gave a median 0.8 of the measured value, and 0.65 to 1.1 for eight in ten. About a quarter of those were measured as diffusivities, which we multiplied by our own heat capacities. For 19 oxide and nitride films the median was 0.8 too, but that range was 0.5 to 1.6, and it predicted the changes between one laboratory's films no better than assuming none. In–Zn and In–Ga–Zn oxides read 0.45 to 0.75, and no oxide of Hf or Zr could be checked. Other temperatures are nearly unchecked, and the cold values can be much lower still, as Si₃N₄'s was at 100 K.", "at_300_k_w_per_m_k": 0.885, "along_x_y_and_z_at_300_k_w_per_m_k": [0.889, 0.891, 0.874], "by_temperature_w_per_m_k": {"100 K": 0.463, "150 K": 0.631, "200 K": 0.747, "250 K": 0.828, "300 K": 0.885, "400 K": 0.955, "500 K": 0.993, "600 K": 1.02}}, "dielectric_response": {"method": "Perturbation theory in r²SCAN+rVV10 by our DFT code, on a shifted 2×2×2 mesh, with the ions' part from the harmonic modes at Γ. One soft mode can dominate that part in a cell.", "known_error": "These weren't themselves checked against measurements. In 356 oxide cells both constants were a median 2% above those of a method in VASP, whose static constant erred by about 25% against measured oxides. That one was 1.6 to 1.8 times too high for five of nine films with much La or Zr, and only 0.4 to 0.6 of the four highest measured constants, those of Nb₂O₅, SrTa₂O₆, LaLuO₃ and a bismuth borate.", "electronic_dielectric_constant": 4.03, "static_dielectric_constant": 16.1, "mean_born_charges_e": {"Ga": 3.06, "O": -2.1, "Sn": 4.03, "Zn": 2.18, "Zr": 4.9}}, "run_times": ["r²SCAN+rVV10 relaxation, perturbation theory with a field and Allen–Feldman sums in our DFT code (103 atoms): 649 s on 16 vCPUs (AMD EPYC)."]}